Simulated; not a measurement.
{"formula": "Ti8PdSn2", "space_group": "C2/m", "property": "Mössbauer parameters", "of": {"nucleus": "119Sn"}, "method": {"name": "r²SCAN", "program": "dft", "known_error": "In our tests its isomer shifts missed 27 measured ones by 0.12 mm/s on average, and its splittings were typically a quarter off, and too large for tin(II)."}, "notes": ["The parameters are for atoms at rest. Velocities are for the γ ray of 23.87 keV. The splitting has the sign of eQVzz, for the excited level's tabulated quadrupole moment Q of −132 mb (Stone, IAEA, INDC(NDS)-0833, 2021).", "The hyperfine field rests on the calculated magnetic order, leaves out its orbital and dipolar parts, and isn't given as a value. At Sb in Pd₂MnSb it was 15% too large (Phys. Rev. C 13, OSTI 7362589).", "The isomer shift is against CaSnO₃ or SnO₂, from the density at the nucleus by a straight line that is fitted to the measured shifts of 27 sites. How well it ranks similar crystals hasn't been tested.", "Spin–orbit coupling is left out, which can move the gradients at and beside Sn. In our tests it moved some heavy elements' by next to nothing, and Bi's in Bi₂Se₃ by over half.", "The gradients are those of the magnetic state, whose order, uneven filling of the orbitals or slight distortion can give a site a gradient or an asymmetry that the structure's symmetry forbids.", "Where the asymmetry is near 1, the signs and Vzz's axis say little.", "The remaining notes are on the crystal's structure and ground state.", "r²SCAN can give a metal moments that are too large, or that the real one lacks, and can choose the wrong order."], "caution": "The crystal's structure or ground state is in some doubt; see the notes after the results.", "values": {"sites": {"Sn": {"isomer_shift_mm_per_s": 1.58, "quadrupole_splitting_mm_per_s": 0.25, "Vzz_1e21_V_per_m2": -2.6, "asymmetry": 0.97, "Vzz_axis": "along b", "contact_hyperfine_field_T": null}}}, "structure": {"cell": {"a": 15.427, "b": 4.663, "c": 5.407, "beta": 91.94}, "sites": [["Ti", "4i", 0.0852, 0, 0.5596], ["Ti", "4i", 0.1654, 0, 0.119], ["Ti", "4i", 0.2672, 0, 0.6602], ["Ti", "4i", 0.4559, 0, 0.7196], ["Pd", "2a", 0, 0, 0], ["Sn", "4i", 0.3511, 0, 0.19]], "relaxed_in": "r²SCAN", "starting_structure": "a calculated one from the Alexandria database"}, "ground_state": {"method": "r²SCAN", "program": "dft", "energy_above_hull_meV_per_atom": 64, "magnetic_order": "antiferromagnetic"}, "notes_on_the_results": {"notes": ["At Sn the calculation gives a contact hyperfine field of size 3.3 T.", "By Löwdin's projections, Sn's valence shell holds 1.40 s and 3.43 p electrons, of which the p orbital along the axis of Vzz holds 1.16 electrons, and the two across it 1.13 each on average. These counts move charge from anions to cations, so they compare only between sites with like neighbours, and to about 0.03 electron. In our tests an imbalance of under 0.2 electron followed the gradient poorly. In a few test crystals an s electron was worth about +3.6 mm/s of shift, and a p electron −0.4.", "The remaining notes are on the crystal's structure and ground state.", "Against the structure on which the magnetic orders were first compared, the lowest one's relaxation strains the crystal by up to 1.4% and shifts atoms by up to 0.06 Å."]}, "run_times": {"this_property": ["r²SCAN single point with electric field gradients, 2 runs (11 atoms, spin-polarised): 1.8 min (480 k-points) and 4.4 min (972 k-points) on 16 vCPUs (AMD EPYC).", "r²SCAN single point (11 atoms, 480 k-points, spin-polarised): 2.0 min on 16 vCPUs (AMD EPYC).", "Together these used 2.2 vCPU-hours."]}}